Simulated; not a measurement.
{"formula": "VNi3Al2", "space_group": "P4/mmm", "property": "vacancy", "of": {"defect": "Al vacancy", "charge": 0}, "method": {"name": "r²SCAN supercell, relaxed in a fixed cell", "program": "dft", "known_error": "In 25 pure metals the vacancy's energy was 0.3 eV from the measured one on average and up to 1.1 eV off; no alloy or metallic compound was checked, and of magnetic compounds only two oxides, whose O vacancies were 0.3 and 0.9 eV too high."}, "notes": ["It is in an antiferromagnetic supercell of 108 atoms that repeats every 8.4 Å.", "In the compound the chemical potential of Al is at most its element's, and wherever it is lower, the vacancy costs less by as much.", "The remaining notes are on the crystal's structure and ground state.", "r²SCAN can give a metal moments that are too large, or that the real one lacks, and can choose the wrong order."], "caution": "The crystal's structure or ground state is in some doubt; see the notes after the results.", "structure": {"cell": {"a": 2.787, "c": 9.198}, "sites": [["V", "1a", 0, 0, 0], ["Ni", "1d", 0.5, 0.5, 0.5], ["Ni", "2h", 0.5, 0.5, 0.1775], ["Al", "2g", 0, 0, 0.3377]], "relaxed_in": "r²SCAN", "starting_structure": "a calculated one from the Alexandria database"}, "values": {"formation_energy_with_its_atom_put_in_its_element_eV": 2.71, "the_same_with_no_atom_moved_eV": 2.8, "element_as": "fcc Al (space group Fm-3m)", "change_of_net_moment_muB": 0.2}, "ground_state": {"method": "r²SCAN", "program": "dft", "energy_above_hull_meV_per_atom": 31, "magnetic_order": "antiferromagnetic", "kind_of_order_is_decided_in_this_method": false}, "notes_on_the_results": {"notes": ["Relaxing moves the nearest atoms: 8 Ni by 0.04 Å inwards on average; 4 Al by 0.04 Å inwards on average.", "A learned potential (PET-OMat) gave DFT its first guess. It also pushed the atoms around this vacancy to look for other minima, and the lowest that it reached in that way led DFT to the same energy as another starting structure.", "The remaining notes are on the crystal's structure and ground state.", "The magnetic order is undecided, since the lowest states are too close to rank with confidence."]}, "run_times": {"this_property": ["The learned potential PET-OMat, relaxations of a supercell with a vacancy (107 atoms, 1 defect position): 77 s on 16 vCPUs (Intel Xeon).", "r²SCAN relaxation in a fixed cell, 2 runs (16 k-points, spin-polarised): 34 min (108 atoms, 4 steps) and 74 min (107 atoms, 5 steps) on 16 vCPUs.", "r²SCAN relaxation in a fixed cell (107 atoms, 16 k-points, spin-polarised, 4 steps): 2.3 h on 32 vCPUs (AMD EPYC).", "r²SCAN relaxation in a fixed cell, with its SCF unconverged (107 atoms, 16 k-points, spin-polarised, 2 steps): 3.1 h on 16 vCPUs (Intel Xeon).", "r²SCAN single point, 2 runs (spin-polarised): 63 s (12 atoms, 1,152 k-points) and 6.2 min (107 atoms, 16 k-points) on 16 vCPUs (AMD EPYC).", "r²SCAN single point (12 atoms, 144 k-points, spin-polarised): 45 s on 4 vCPUs (Intel Xeon).", "r²SCAN single point (107 atoms, 128 k-points, spin-polarised): 37 min on 32 vCPUs (AMD EPYC).", "Together these used 174 vCPU-hours.", "Its runs, timed or not, include those on the perfect crystal, but not any shared ones behind its element's energy."]}}